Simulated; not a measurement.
{"formula": "RuBiAsO", "space_group": "P4/nmm", "property": "Mössbauer parameters", "of": {"nucleus": "99Ru"}, "method": {"name": "r²SCAN", "program": "dft", "known_error": "In our tests its isomer shifts missed 11 measured ones by 0.06 mm/s on average, of a range of 1.9."}, "notes": ["The parameters are for atoms at rest. Velocities are for the γ ray of 89.4 keV. The coupling is eQVzz, for the excited level's tabulated quadrupole moment Q of +231 mb (Stone, IAEA, INDC(NDS)-0833, 2021).", "The isomer shift is against Ru metal, from the density at the nucleus by a straight line that is fitted to the measured shifts of 11 sites. Four of those are complex ions, which we calculated in salts of our own choice. We haven't compared this nucleus's calculated couplings with measured ones.", "Spin–orbit coupling is left out, which can move the gradients at and beside Bi. In our tests it moved some heavy elements' by next to nothing, and Bi's in Bi₂Se₃ by over half."], "values": {"sites": {"Ru": {"isomer_shift_mm_per_s": -0.5, "quadrupole_coupling_mm_per_s": 0.43, "Vzz_1e21_V_per_m2": 5.58, "asymmetry": 0, "Vzz_axis": "along c"}}}, "structure": {"origin_choice": 2, "cell": {"a": 4.078, "c": 8.46}, "sites": [["Ru", "2a", 0.75, 0.25, 0], ["Bi", "2c", 0.25, 0.25, 0.3602], ["As", "2c", 0.25, 0.25, 0.8478], ["O", "2b", 0.75, 0.25, 0.5]], "relaxed_in": "r²SCAN", "starting_structure": "a calculated one from the Open Quantum Materials Database"}, "ground_state": {"method": "r²SCAN", "program": "dft", "energy_above_hull_meV_per_atom": 125, "magnetic_order": "none"}, "notes_on_the_results": {"notes": ["By Löwdin's projections, Ru's d orbitals hold 7.51 electrons, and dxy + dx²−y² − (dxz + dyz)/2 − dz² is −0.24, with z along the axis of Vzz. These counts move charge from anions to cations, so they compare only between sites with like neighbours, and to about 0.03 electron. A positive imbalance makes Vzz more positive, but uneven p orbitals, which aren't counted, often outweigh it."]}, "run_times": {"this_property": ["r²SCAN single point with electric field gradients (8 atoms, 2,744 k-points): 18 s on 16 vCPUs (Intel Xeon).", "r²SCAN single point with electric field gradients (8 atoms, 1,280 k-points): 39 s on 4 vCPUs (Intel Xeon).", "r²SCAN single point (8 atoms, 576 k-points): 31 s on 4 vCPUs (Intel Xeon).", "Together these used 9.5 vCPU-minutes."]}}